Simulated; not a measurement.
{"material": "amorphous In₀.₆Si₀.₄O₁.₄₆N₀.₁₆ on 4H-SiC", "family": "amorphous insulators on GaN and silicon carbide", "design": {"channel": "4H-SiC", "host": "In", "guest": "Si", "share": 0.4, "nitrogen": 0.1}, "what": "one periodic stack of amorphous In₀.₆Si₀.₄O₁.₄₆N₀.₁₆ and 4H-SiC(0001), with two interfaces", "formula": "In26C120H24N8O73Si137", "method": "Quenched from the melt with the learned potential PET-MAD, and partly relaxed in r²SCAN with the channel's inner planes held. The barriers use this stack's line-up, HSE06 edges for the channel, and dielectric-dependent PBE0 edges for the vibrating glass. The channel is two mirrored halves, whose backs are capped with hydrogen and face each other across a gap.", "check_against_measurements": {"summary": "Barriers for holes were compared with 18 photoemission values from three groups, mostly of simple oxides on GaN. A change of insulator within one group's values was 0.63 eV off, against 1.03 eV for predicting no change, but among the metal oxides alone it was hardly better than predicting no change. Barriers for electrons failed the same check (1.6 eV off, no better than no change), and oxynitrides, the interface's own dipole and the other properties are unchecked.", "properties": {"barrier for holes": {"bar": "missed, with an error in a change of 0.63 eV, where 0.5 was allowed and predicting no change gives 1.03", "least_change_taken_as_resolved": "0.65 eV"}}, "failed": {"barrier for electrons": "an error in a change of 1.63 eV, against a bar of 0.50 and 1.60 for predicting no change"}}, "caveats": ["By our own rule, a cell is partly crystallised if its cations' strongest Bragg peak is over half a perfect crystal's. Glassy ones have 0.15 to 0.4 of it, and some lie between.", "The hybrid's gaps of these glasses can miss those of real films by about 2 eV either way. Silica's is 9.9 eV against a measured 8.9 (Afanas'ev and Stesmans, 2000), and MgO's barriers on GaN are 2.3 eV for holes and 0.1 for electrons, against a measured 1.2 and 2.8 (Supardan and colleagues, 2019)."], "caution": "Some of these results are doubtful; see the notes after them.", "quench_ps": 13.8, "partly_crystallised": false, "strongest_bragg_peak_of_the_cations": 0.207, "barriers_ev": {"electrons": -1.895, "holes": 2.561}, "r2scan_gap_at_one_k_point_ev": 0.331, "largest_force_left_ev_angstrom": 0.674, "structure_from_learned_potential": {"lattice_angstrom": [[9.228, 5.328, 0.0], [-9.228, 5.328, 0.0], [0.0, 0.0, 46.449]], "sites_fractional": [["Si", 0.0031, 0.5064, 0.5883], ["Si", 0.1672, 0.8391, 0.5916], ["Si", 0.001, 0.0045, 0.5899], ["Si", 0.1666, 0.338, 0.5887], ["Si", 0.3353, 0.6704, 0.5917], ["Si", 0.3346, 0.1729, 0.5901], ["Si", 0.5048, 0.5067, 0.5907], ["Si", 0.6679, 0.8393, 0.5893], ["Si", 0.5018, 0.0085, 0.5909], ["Si", 0.6704, 0.3444, 0.59], ["Si", 0.8328, 0.6728, 0.588], ["Si", 0.839, 0.1769, 0.5907], ["C", 0.1705, 0.6737, 0.5771], ["C", 0.3337, 0.0049, 0.5771], ["C", 0.1681, 0.1719, 0.5764], ["C", 0.3354, 0.5044, 0.5774], ["C", 0.4996, 0.8389, 0.5772], ["C", 0.5017, 0.3377, 0.5763], ["C", 0.6671, 0.6731, 0.5752], ["C", 0.835, 0.0073, 0.5768], ["C", 0.6701, 0.1743, 0.5778], ["C", 0.836, 0.5059, 0.5756], ["C", 0.0024, 0.8383, 0.5764], ["C", 0.0022, 0.3389, 0.575], ["Si", 0.1677, 0.6683, 0.5362], ["Si", 0.3332, 0.0005, 0.5363], ["Si", 0.167, 0.1675, 0.5358], ["Si", 0.3339, 0.501, 0.5362], ["Si", 0.4993, 0.834, 0.5363], ["Si", 0.5001, 0.3338, 0.5359], ["Si", 0.6664, 0.6677, 0.5354], ["Si", 0.8336, 0.0014, 0.5361], ["Si", 0.6671, 0.1679, 0.5364], ["Si", 0.8335, 0.5006, 0.5354], ["Si", 0.0008, 0.8342, 0.5359], ["Si", 0.0001, 0.3338, 0.5352], ["C", 0.1667, 0.5, 0.5223], ["C", 0.3333, 0.8333, 0.5223], ["C", 0.1667, 1.0, 0.5223], ["C", 0.3333, 0.3333, 0.5223], ["C", 0.5, 0.6667, 0.5223], ["C", 0.5, 0.1667, 0.5223], ["C", 0.6667, 0.5, 0.5223], ["C", 0.8333, 0.8333, 0.5223], ["C", 0.6667, 1.0, 0.5223], ["C", 0.8333, 0.3333, 0.5223], ["C", 0.0, 0.6667, 0.5223], ["C", 0.0, 0.1667, 0.5223], ["Si", 0.1667, 0.5, 0.4816], ["Si", 0.3333, 0.8333, 0.4816], ["Si", 0.1667, 1.0, 0.4816], ["Si", 0.3333, 0.3333, 0.4816], ["Si", 0.5, 0.6667, 0.4816], ["Si", 0.5, 0.1667, 0.4816], ["Si", 0.6667, 0.5, 0.4816], ["Si", 0.8333, 0.8333, 0.4816], ["Si", 0.6667, 1.0, 0.4816], ["Si", 0.8333, 0.3333, 0.4816], ["Si", 0.0, 0.6667, 0.4816], ["Si", 0.0, 0.1667, 0.4816], ["C", 0.1667, 0.6667, 0.468], ["C", 0.3333, 0.0, 0.468], ["C", 0.1667, 0.1667, 0.468], ["C", 0.3333, 0.5, 0.468], ["C", 0.5, 0.8333, 0.468], ["C", 0.5, 0.3333, 0.468], ["C", 0.6667, 0.6667, 0.468], ["C", 0.8333, 0.0, 0.468], ["C", 0.6667, 0.1667, 0.468], ["C", 0.8333, 0.5, 0.468], ["C", 0.0, 0.8333, 0.468], ["C", 0.0, 0.3333, 0.468], ["Si", 0.1667, 0.6667, 0.4274], ["Si", 0.3333, 0.0, 0.4274], ["Si", 0.1667, 0.1667, 0.4274], ["Si", 0.3333, 0.5, 0.4274], ["Si", 0.5, 0.8333, 0.4274], ["Si", 0.5, 0.3333, 0.4274], ["Si", 0.6667, 0.6667, 0.4274], ["Si", 0.8333, 0.0, 0.4274], ["Si", 0.6667, 0.1667, 0.4274], ["Si", 0.8333, 0.5, 0.4274], ["Si", 0.0, 0.8333, 0.4274], ["Si", 0.0, 0.3333, 0.4274], ["C", 1.0, 0.5, 0.4139], ["C", 0.1667, 0.8333, 0.4139], ["C", 0.0, 0.0, 0.4139], ["C", 0.1667, 0.3333, 0.4139], ["C", 0.3333, 0.6667, 0.4139], ["C", 0.3333, 0.1667, 0.4139], ["C", 0.5, 0.5, 0.4139], ["C", 0.6667, 0.8333, 0.4139], ["C", 0.5, 1.0, 0.4139], ["C", 0.6667, 0.3333, 0.4139], ["C", 0.8333, 0.6667, 0.4139], ["C", 0.8333, 0.1667, 0.4139], ["Si", 1.0, 0.5, 0.3732], ["Si", 0.1667, 0.8333, 0.3732], ["Si", 0.0, 0.0, 0.3732], ["Si", 0.1667, 0.3333, 0.3732], ["Si", 0.3333, 0.6667, 0.3732], ["Si", 0.3333, 0.1667, 0.3732], ["Si", 0.5, 0.5, 0.3732], ["Si", 0.6667, 0.8333, 0.3732], ["Si", 0.5, 1.0, 0.3732], ["Si", 0.6667, 0.3333, 0.3732], ["Si", 0.8333, 0.6667, 0.3732], ["Si", 0.8333, 0.1667, 0.3732], ["C", 0.1667, 0.6667, 0.3596], ["C", 0.3333, 0.0, 0.3596], ["C", 0.1667, 0.1667, 0.3596], ["C", 0.3333, 0.5, 0.3596], ["C", 0.5, 0.8333, 0.3596], ["C", 0.5, 0.3333, 0.3596], ["C", 0.6667, 0.6667, 0.3596], ["C", 0.8333, 0.0, 0.3596], ["C", 0.6667, 0.1667, 0.3596], ["C", 0.8333, 0.5, 0.3596], ["C", 0.0, 0.8333, 0.3596], ["C", 0.0, 0.3333, 0.3596], ["H", 0.1667, 0.6667, 0.3365], ["H", 0.3333, 0.0, 0.3365], ["H", 0.1667, 0.1667, 0.3365], ["H", 0.3333, 0.5, 0.3365], ["H", 0.5, 0.8333, 0.3365], ["H", 0.5, 0.3333, 0.3365], ["H", 0.6667, 0.6667, 0.3365], ["H", 0.8333, 0.0, 0.3365], ["H", 0.6667, 0.1667, 0.3365], ["H", 0.8333, 0.5, 0.3365], ["H", 0.0, 0.8333, 0.3365], ["H", 0.0, 0.3333, 0.3365], ["Si", 0.9962, 0.4987, 0.9999], ["Si", 0.1687, 0.8445, 0.9976], ["Si", 0.9947, 0.9995, 0.9999], ["Si", 0.1649, 0.3335, 0.0008], ["Si", 0.3333, 0.6638, 0.999], ["Si", 0.3322, 0.1697, 0.0005], ["Si", 0.4979, 0.4999, 0.9993], ["Si", 0.6696, 0.8354, 0.9996], ["Si", 0.5025, 0.0034, 0.9994], ["Si", 0.6662, 0.3328, 0.9981], ["Si", 0.8334, 0.6669, 0.9985], ["Si", 0.832, 0.1667, 0.9986], ["C", 0.1676, 0.6712, 0.0108], ["C", 0.3353, 0.0032, 0.0134], ["C", 0.1643, 0.1661, 0.014], ["C", 0.3334, 0.5009, 0.0141], ["C", 0.4989, 0.8329, 0.0123], ["C", 0.5003, 0.3356, 0.0128], ["C", 0.6658, 0.6662, 0.0126], ["C", 0.8306, 0.0008, 0.0142], ["C", 0.6668, 0.1681, 0.0132], ["C", 0.8312, 0.5002, 0.0132], ["C", 0.9997, 0.8337, 0.0129], ["C", 0.9982, 0.3338, 0.0138], ["Si", 0.167, 0.668, 0.0531], ["Si", 0.3335, 0.0004, 0.0539], ["Si", 0.166, 0.1663, 0.0541], ["Si", 0.3336, 0.5003, 0.0543], ["Si", 0.4999, 0.8333, 0.0536], ["Si", 0.5003, 0.334, 0.0537], ["Si", 0.6667, 0.6665, 0.0536], ["Si", 0.8328, 0.0003, 0.0541], ["Si", 0.6669, 0.1671, 0.0537], ["Si", 0.8326, 0.4997, 0.0536], ["Si", 0.0001, 0.8332, 0.0536], ["Si", 0.9991, 0.3329, 0.054], ["C", 0.1667, 0.5, 0.0676], ["C", 0.3333, 0.8333, 0.0676], ["C", 0.1667, 1.0, 0.0676], ["C", 0.3333, 0.3333, 0.0676], ["C", 0.5, 0.6667, 0.0676], ["C", 0.5, 0.1667, 0.0676], ["C", 0.6667, 0.5, 0.0676], ["C", 0.8333, 0.8333, 0.0676], ["C", 0.6667, 1.0, 0.0676], ["C", 0.8333, 0.3333, 0.0676], ["C", 0.0, 0.6667, 0.0676], ["C", 0.0, 0.1667, 0.0676], ["Si", 0.1667, 0.5, 0.1084], ["Si", 0.3333, 0.8333, 0.1084], ["Si", 0.1667, 1.0, 0.1084], ["Si", 0.3333, 0.3333, 0.1084], ["Si", 0.5, 0.6667, 0.1084], ["Si", 0.5, 0.1667, 0.1084], ["Si", 0.6667, 0.5, 0.1084], ["Si", 0.8333, 0.8333, 0.1084], ["Si", 0.6667, 1.0, 0.1084], ["Si", 0.8333, 0.3333, 0.1084], ["Si", 0.0, 0.6667, 0.1084], ["Si", 0.0, 0.1667, 0.1084], ["C", 0.1667, 0.6667, 0.122], ["C", 0.3333, 0.0, 0.122], ["C", 0.1667, 0.1667, 0.122], ["C", 0.3333, 0.5, 0.122], ["C", 0.5, 0.8333, 0.122], ["C", 0.5, 0.3333, 0.122], ["C", 0.6667, 0.6667, 0.122], ["C", 0.8333, 0.0, 0.122], ["C", 0.6667, 0.1667, 0.122], ["C", 0.8333, 0.5, 0.122], ["C", 0.0, 0.8333, 0.122], ["C", 0.0, 0.3333, 0.122], ["Si", 0.1667, 0.6667, 0.1626], ["Si", 0.3333, 0.0, 0.1626], ["Si", 0.1667, 0.1667, 0.1626], ["Si", 0.3333, 0.5, 0.1626], ["Si", 0.5, 0.8333, 0.1626], ["Si", 0.5, 0.3333, 0.1626], ["Si", 0.6667, 0.6667, 0.1626], ["Si", 0.8333, 0.0, 0.1626], ["Si", 0.6667, 0.1667, 0.1626], ["Si", 0.8333, 0.5, 0.1626], ["Si", 0.0, 0.8333, 0.1626], ["Si", 0.0, 0.3333, 0.1626], ["C", 1.0, 0.5, 0.1761], ["C", 0.1667, 0.8333, 0.1761], ["C", 0.0, 0.0, 0.1761], ["C", 0.1667, 0.3333, 0.1761], ["C", 0.3333, 0.6667, 0.1761], ["C", 0.3333, 0.1667, 0.1761], ["C", 0.5, 0.5, 0.1761], ["C", 0.6667, 0.8333, 0.1761], ["C", 0.5, 1.0, 0.1761], ["C", 0.6667, 0.3333, 0.1761], ["C", 0.8333, 0.6667, 0.1761], ["C", 0.8333, 0.1667, 0.1761], ["Si", 1.0, 0.5, 0.2168], ["Si", 0.1667, 0.8333, 0.2168], ["Si", 0.0, 0.0, 0.2168], ["Si", 0.1667, 0.3333, 0.2168], ["Si", 0.3333, 0.6667, 0.2168], ["Si", 0.3333, 0.1667, 0.2168], ["Si", 0.5, 0.5, 0.2168], ["Si", 0.6667, 0.8333, 0.2168], ["Si", 0.5, 1.0, 0.2168], ["Si", 0.6667, 0.3333, 0.2168], ["Si", 0.8333, 0.6667, 0.2168], ["Si", 0.8333, 0.1667, 0.2168], ["C", 0.1667, 0.6667, 0.2304], ["C", 0.3333, 0.0, 0.2304], ["C", 0.1667, 0.1667, 0.2304], ["C", 0.3333, 0.5, 0.2304], ["C", 0.5, 0.8333, 0.2304], ["C", 0.5, 0.3333, 0.2304], ["C", 0.6667, 0.6667, 0.2304], ["C", 0.8333, 0.0, 0.2304], ["C", 0.6667, 0.1667, 0.2304], ["C", 0.8333, 0.5, 0.2304], ["C", 0.0, 0.8333, 0.2304], ["C", 0.0, 0.3333, 0.2304], ["H", 0.1667, 0.6667, 0.2534], ["H", 0.3333, 0.0, 0.2534], ["H", 0.1667, 0.1667, 0.2534], ["H", 0.3333, 0.5, 0.2534], ["H", 0.5, 0.8333, 0.2534], ["H", 0.5, 0.3333, 0.2534], ["H", 0.6667, 0.6667, 0.2534], ["H", 0.8333, 0.0, 0.2534], ["H", 0.6667, 0.1667, 0.2534], ["H", 0.8333, 0.5, 0.2534], ["H", 0.0, 0.8333, 0.2534], ["H", 0.0, 0.3333, 0.2534], ["Si", 0.6883, 0.5424, 0.6455], ["N", 0.7565, 0.6624, 0.888], ["O", 0.4778, 0.498, 0.9629], ["O", 0.7731, 0.8229, 0.7159], ["Si", 0.8969, 0.968, 0.6988], ["O", 0.335, 0.6176, 0.8103], ["O", 0.162, 0.841, 0.8803], ["O", 0.8332, 0.1661, 0.964], ["O", 0.6748, 0.0437, 0.9084], ["O", 0.0009, 0.3706, 0.9177], ["Si", 0.7603, 0.5041, 0.8896], ["In", 0.0266, 0.765, 0.6633], ["N", 0.118, 0.3593, 0.8371], ["N", 0.7325, 0.8932, 0.8653], ["In", 0.0309, 0.6825, 0.8469], ["O", 0.5422, 0.694, 0.9162], ["In", 0.3409, 0.3682, 0.7206], ["O", 0.1475, 0.3376, 0.6251], ["In", 0.3894, 0.5276, 0.6572], ["O", 0.5085, 0.0047, 0.964], ["O", 0.1721, 0.8418, 0.6272], ["O", 0.5642, 0.5269, 0.7332], ["O", 0.2321, 0.0794, 0.8173], ["In", 0.9207, 0.2693, 0.8166], ["O", 0.5826, 0.4222, 0.6736], ["In", 0.1117, 0.3902, 0.8812], ["O", 0.9972, 0.3708, 0.7341], ["O", 0.8074, 0.9835, 0.6716], ["O", 0.4488, 0.8591, 0.8417], ["O", 0.3308, 0.1677, 0.9652], ["In", 0.136, 0.5445, 0.7047], ["O", 0.3552, 0.5737, 0.7058], ["In", 0.1138, 0.0138, 0.8806], ["O", 0.4039, 0.0459, 0.6796], ["Si", 0.343, 0.2285, 0.8325], ["In", 0.5506, 0.7762, 0.7226], ["O", 0.726, 0.678, 0.8284], ["O", 0.8664, 0.2112, 0.6259], ["O", 0.1616, 0.6117, 0.8706], ["In", 0.1488, 0.1432, 0.6529], ["O", 0.4195, 0.8985, 0.788], ["O", 0.9353, 0.7306, 0.7674], ["O", 0.9083, 0.1626, 0.7728], ["In", 0.7255, 0.7082, 0.9342], ["O", 0.6347, 0.8131, 0.7675], ["O", 0.3373, 0.6676, 0.6273], ["Si", 0.7932, 0.7749, 0.8585], ["O", 0.3891, 0.5311, 0.8603], ["O", 0.2813, 0.2196, 0.8655], ["O", 0.0442, 0.3835, 0.6723], ["In", 0.3665, 0.8532, 0.654], ["O", 0.1463, 0.6619, 0.925], ["In", 0.397, 0.0348, 0.7238], ["O", 0.9611, 0.1204, 0.8938], ["O", 0.4603, 0.254, 0.7409], ["Si", 0.2525, 0.0317, 0.9428], ["O", 0.8333, 0.6648, 0.9637], ["Si", 0.2954, 0.4705, 0.8297], ["Si", 0.5993, 0.4087, 0.7502], ["In", 0.2402, 0.9511, 0.7873], ["O", 0.1413, 0.0595, 0.9228], ["O", 0.8291, 0.4963, 0.8572], ["O", 0.0094, 0.4949, 0.6235], ["O", 0.1879, 0.7674, 0.8146], ["Si", 0.3232, 0.4821, 0.95], ["O", 0.5031, 0.0239, 0.6261], ["In", 0.4403, 0.4001, 0.8929], ["O", 0.6357, 0.4728, 0.7829], ["O", 0.9842, 0.4945, 0.9653], ["O", 0.1821, 0.2883, 0.7502], ["O", 0.3733, 0.0481, 0.9197], ["In", 0.5199, 0.856, 0.9379], ["O", 0.9551, 0.1099, 0.7187], ["In", 0.6563, 0.0229, 0.7729], ["O", 0.0033, 0.0036, 0.6244], ["Si", 0.3476, 0.7765, 0.8136], ["O", 0.0353, 0.9675, 0.6822], ["O", 0.9689, 0.8604, 0.8506], ["O", 0.6633, 0.3317, 0.9635], ["Si", 0.0079, 0.3575, 0.6393], ["O", 0.6673, 0.851, 0.624], ["O", 0.5538, 0.9745, 0.732], ["In", 0.9305, 0.4839, 0.7621], ["O", 0.5255, 0.8053, 0.6739], ["In", 0.5086, 0.2215, 0.6532], ["O", 0.1822, 0.8823, 0.9626], ["O", 0.5037, 0.2419, 0.835], ["In", 0.7476, 0.6005, 0.7041], ["N", 0.5257, 0.5132, 0.6265], ["O", 0.6706, 0.833, 0.9643], ["O", 0.838, 0.5691, 0.6665], ["In", 0.006, 0.1712, 0.9412], ["N", 0.1759, 0.3447, 0.9645], ["Si", 0.79, 0.0551, 0.8834], ["O", 0.1098, 0.6549, 0.7426], ["N", 0.6999, 0.1911, 0.8028], ["In", 0.5884, 0.1934, 0.9296], ["In", 0.7065, 0.4023, 0.8187], ["O", 0.1909, 0.7276, 0.6801], ["O", 0.2964, 0.4398, 0.915], ["In", 0.7407, 0.714, 0.7845], ["Si", 0.013, 0.23, 0.7446], ["O", 0.8215, 0.6671, 0.6225], ["O", 0.3634, 0.374, 0.8159], ["N", 0.6016, 0.3512, 0.8965], ["N", 0.1971, 0.9482, 0.7444], ["O", 0.392, 0.8169, 0.8994], ["Si", 0.9987, 0.51, 0.9315], ["O", 0.8746, 0.5218, 0.9141], ["O", 0.983, 0.9968, 0.9657], ["O", 0.7893, 0.1711, 0.8593], ["O", 0.6864, 0.691, 0.6658], ["O", 0.6755, 0.3693, 0.6254], ["In", 0.5106, 0.7479, 0.8745], ["Si", 0.22, 0.7418, 0.8954], ["Si", 0.0553, 0.7776, 0.7406], ["O", 0.3289, 0.1761, 0.6257], ["O", 0.7506, 0.4361, 0.7358], ["O", 0.3429, 0.6437, 0.9625], ["Si", 0.6766, 0.8365, 0.658], ["In", 0.5805, 0.0847, 0.8402], ["O", 0.2852, 0.3149, 0.6778], ["O", 0.9264, 0.4826, 0.8057], ["O", 0.969, 0.738, 0.7106]]}, "structure_after_r2scan": {"lattice_angstrom": [[9.228, 5.328, 0.0], [-9.228, 5.328, 0.0], [0.0, 0.0, 46.449]], "sites_fractional": [["Si", 0.0012, 0.5028, 0.5883], ["Si", 0.1657, 0.8338, 0.592], ["Si", 0.9995, 0.0013, 0.5903], ["Si", 0.167, 0.3355, 0.5879], ["Si", 0.3341, 0.6658, 0.5914], ["Si", 0.3336, 0.1679, 0.5899], ["Si", 0.5025, 0.5014, 0.5903], ["Si", 0.6676, 0.8353, 0.5899], ["Si", 0.5016, 0.0041, 0.591], ["Si", 0.6681, 0.3397, 0.5895], ["Si", 0.831, 0.6678, 0.5886], ["Si", 0.8384, 0.1731, 0.5906], ["C", 0.1691, 0.6699, 0.5773], ["C", 0.3328, 0.0001, 0.5774], ["C", 0.1672, 0.1682, 0.5766], ["C", 0.335, 0.5015, 0.5769], ["C", 0.4996, 0.8353, 0.5777], ["C", 0.4999, 0.3336, 0.576], ["C", 0.6662, 0.6694, 0.5757], ["C", 0.8337, 0.0036, 0.5771], ["C", 0.6692, 0.1706, 0.5779], ["C", 0.8348, 0.5024, 0.5757], ["C", 0.0008, 0.8346, 0.5772], ["C", 0.0014, 0.3359, 0.5751], ["Si", 0.1675, 0.6678, 0.5361], ["Si", 0.3329, 0.9995, 0.5363], ["Si", 0.1669, 0.1668, 0.5357], ["Si", 0.334, 0.5006, 0.5359], ["Si", 0.4994, 0.8334, 0.5363], ["Si", 0.4998, 0.3331, 0.5357], ["Si", 0.6664, 0.6671, 0.5356], ["Si", 0.8333, 0.0007, 0.5361], ["Si", 0.6671, 0.1672, 0.5363], ["Si", 0.8334, 0.5001, 0.5354], ["Si", 0.0004, 0.8334, 0.5361], ["Si", 0.9999, 0.3334, 0.5351], ["C", 0.1667, 0.5, 0.5223], ["C", 0.3333, 0.8333, 0.5223], ["C", 0.1667, 1.0, 0.5223], ["C", 0.3333, 0.3333, 0.5223], ["C", 0.5, 0.6667, 0.5223], ["C", 0.5, 0.1667, 0.5223], ["C", 0.6667, 0.5, 0.5223], ["C", 0.8333, 0.8333, 0.5223], ["C", 0.6667, 1.0, 0.5223], ["C", 0.8333, 0.3333, 0.5223], ["C", 0.0, 0.6667, 0.5223], ["C", 0.0, 0.1667, 0.5223], ["Si", 0.1667, 0.5, 0.4816], ["Si", 0.3333, 0.8333, 0.4816], ["Si", 0.1667, 1.0, 0.4816], ["Si", 0.3333, 0.3333, 0.4816], ["Si", 0.5, 0.6667, 0.4816], ["Si", 0.5, 0.1667, 0.4816], ["Si", 0.6667, 0.5, 0.4816], ["Si", 0.8333, 0.8333, 0.4816], ["Si", 0.6667, 1.0, 0.4816], ["Si", 0.8333, 0.3333, 0.4816], ["Si", 0.0, 0.6667, 0.4816], ["Si", 0.0, 0.1667, 0.4816], ["C", 0.1667, 0.6667, 0.468], ["C", 0.3333, 0.0, 0.468], ["C", 0.1667, 0.1667, 0.468], ["C", 0.3333, 0.5, 0.468], ["C", 0.5, 0.8333, 0.468], ["C", 0.5, 0.3333, 0.468], ["C", 0.6667, 0.6667, 0.468], ["C", 0.8333, 0.0, 0.468], ["C", 0.6667, 0.1667, 0.468], ["C", 0.8333, 0.5, 0.468], ["C", 0.0, 0.8333, 0.468], ["C", 0.0, 0.3333, 0.468], ["Si", 0.1667, 0.6667, 0.4274], ["Si", 0.3333, 0.0, 0.4274], ["Si", 0.1667, 0.1667, 0.4274], ["Si", 0.3333, 0.5, 0.4274], ["Si", 0.5, 0.8333, 0.4274], ["Si", 0.5, 0.3333, 0.4274], ["Si", 0.6667, 0.6667, 0.4274], ["Si", 0.8333, 0.0, 0.4274], ["Si", 0.6667, 0.1667, 0.4274], ["Si", 0.8333, 0.5, 0.4274], ["Si", 0.0, 0.8333, 0.4274], ["Si", 0.0, 0.3333, 0.4274], ["C", 1.0, 0.5, 0.4139], ["C", 0.1667, 0.8333, 0.4139], ["C", 0.0, 0.0, 0.4139], ["C", 0.1667, 0.3333, 0.4139], ["C", 0.3333, 0.6667, 0.4139], ["C", 0.3333, 0.1667, 0.4139], ["C", 0.5, 0.5, 0.4139], ["C", 0.6667, 0.8333, 0.4139], ["C", 0.5, 1.0, 0.4139], ["C", 0.6667, 0.3333, 0.4139], ["C", 0.8333, 0.6667, 0.4139], ["C", 0.8333, 0.1667, 0.4139], ["Si", 1.0, 0.5, 0.3732], ["Si", 0.1667, 0.8333, 0.3732], ["Si", 0.0, 0.0, 0.3732], ["Si", 0.1667, 0.3333, 0.3732], ["Si", 0.3333, 0.6667, 0.3732], ["Si", 0.3333, 0.1667, 0.3732], ["Si", 0.5, 0.5, 0.3732], ["Si", 0.6667, 0.8333, 0.3732], ["Si", 0.5, 1.0, 0.3732], ["Si", 0.6667, 0.3333, 0.3732], ["Si", 0.8333, 0.6667, 0.3732], ["Si", 0.8333, 0.1667, 0.3732], ["C", 0.1667, 0.6667, 0.3596], ["C", 0.3333, 0.0, 0.3596], ["C", 0.1667, 0.1667, 0.3596], ["C", 0.3333, 0.5, 0.3596], ["C", 0.5, 0.8333, 0.3596], ["C", 0.5, 0.3333, 0.3596], ["C", 0.6667, 0.6667, 0.3596], ["C", 0.8333, 0.0, 0.3596], ["C", 0.6667, 0.1667, 0.3596], ["C", 0.8333, 0.5, 0.3596], ["C", 0.0, 0.8333, 0.3596], ["C", 0.0, 0.3333, 0.3596], ["H", 0.1667, 0.6667, 0.3365], ["H", 0.3333, 0.0, 0.3365], ["H", 0.1667, 0.1667, 0.3365], ["H", 0.3333, 0.5, 0.3365], ["H", 0.5, 0.8333, 0.3365], ["H", 0.5, 0.3333, 0.3365], ["H", 0.6667, 0.6667, 0.3365], ["H", 0.8333, 0.0, 0.3365], ["H", 0.6667, 0.1667, 0.3365], ["H", 0.8333, 0.5, 0.3365], ["H", 0.0, 0.8333, 0.3365], ["H", 0.0, 0.3333, 0.3365], ["Si", 0.9951, 0.4967, 0.9995], ["Si", 0.169, 0.8421, 0.9983], ["Si", 0.9971, 0.0002, 0.9998], ["Si", 0.1692, 0.3369, 0.0004], ["Si", 0.3332, 0.6617, 1.0], ["Si", 0.3328, 0.1691, 0.0018], ["Si", 0.4987, 0.498, 0.0008], ["Si", 0.6694, 0.8324, 0.9995], ["Si", 0.5018, 0.0011, 0.0007], ["Si", 0.6656, 0.3322, 0.9992], ["Si", 0.8338, 0.6655, 0.9989], ["Si", 0.8309, 0.1662, 0.9991], ["C", 0.1665, 0.6687, 0.0105], ["C", 0.3349, 0.0015, 0.0138], ["C", 0.1651, 0.1672, 0.014], ["C", 0.335, 0.5007, 0.0147], ["C", 0.4995, 0.8314, 0.0126], ["C", 0.5003, 0.3343, 0.0137], ["C", 0.6667, 0.6651, 0.013], ["C", 0.8311, 0.9998, 0.0136], ["C", 0.6664, 0.1669, 0.0136], ["C", 0.8322, 0.4994, 0.0133], ["C", 0.0003, 0.8335, 0.0126], ["C", 0.9992, 0.3332, 0.0132], ["Si", 0.1665, 0.6674, 0.0532], ["Si", 0.3333, 0.0, 0.0543], ["Si", 0.1658, 0.1667, 0.0542], ["Si", 0.3337, 0.5, 0.0547], ["Si", 0.5, 0.8328, 0.0539], ["Si", 0.5004, 0.3338, 0.0543], ["Si", 0.6668, 0.6663, 0.0539], ["Si", 0.8328, 0.0001, 0.0539], ["Si", 0.667, 0.1669, 0.054], ["Si", 0.8329, 0.4997, 0.0538], ["Si", 0.0002, 0.8332, 0.0536], ["Si", 0.9993, 0.3327, 0.0538], ["C", 0.1667, 0.5, 0.0676], ["C", 0.3333, 0.8333, 0.0676], ["C", 0.1667, 1.0, 0.0676], ["C", 0.3333, 0.3333, 0.0676], ["C", 0.5, 0.6667, 0.0676], ["C", 0.5, 0.1667, 0.0676], ["C", 0.6667, 0.5, 0.0676], ["C", 0.8333, 0.8333, 0.0676], ["C", 0.6667, 1.0, 0.0676], ["C", 0.8333, 0.3333, 0.0676], ["C", 0.0, 0.6667, 0.0676], ["C", 0.0, 0.1667, 0.0676], ["Si", 0.1667, 0.5, 0.1084], ["Si", 0.3333, 0.8333, 0.1084], ["Si", 0.1667, 1.0, 0.1084], ["Si", 0.3333, 0.3333, 0.1084], ["Si", 0.5, 0.6667, 0.1084], ["Si", 0.5, 0.1667, 0.1084], ["Si", 0.6667, 0.5, 0.1084], ["Si", 0.8333, 0.8333, 0.1084], ["Si", 0.6667, 1.0, 0.1084], ["Si", 0.8333, 0.3333, 0.1084], ["Si", 0.0, 0.6667, 0.1084], ["Si", 0.0, 0.1667, 0.1084], ["C", 0.1667, 0.6667, 0.122], ["C", 0.3333, 0.0, 0.122], ["C", 0.1667, 0.1667, 0.122], ["C", 0.3333, 0.5, 0.122], ["C", 0.5, 0.8333, 0.122], ["C", 0.5, 0.3333, 0.122], ["C", 0.6667, 0.6667, 0.122], ["C", 0.8333, 0.0, 0.122], ["C", 0.6667, 0.1667, 0.122], ["C", 0.8333, 0.5, 0.122], ["C", 0.0, 0.8333, 0.122], ["C", 0.0, 0.3333, 0.122], ["Si", 0.1667, 0.6667, 0.1626], ["Si", 0.3333, 0.0, 0.1626], ["Si", 0.1667, 0.1667, 0.1626], ["Si", 0.3333, 0.5, 0.1626], ["Si", 0.5, 0.8333, 0.1626], ["Si", 0.5, 0.3333, 0.1626], ["Si", 0.6667, 0.6667, 0.1626], ["Si", 0.8333, 0.0, 0.1626], ["Si", 0.6667, 0.1667, 0.1626], ["Si", 0.8333, 0.5, 0.1626], ["Si", 0.0, 0.8333, 0.1626], ["Si", 0.0, 0.3333, 0.1626], ["C", 1.0, 0.5, 0.1761], ["C", 0.1667, 0.8333, 0.1761], ["C", 0.0, 0.0, 0.1761], ["C", 0.1667, 0.3333, 0.1761], ["C", 0.3333, 0.6667, 0.1761], ["C", 0.3333, 0.1667, 0.1761], ["C", 0.5, 0.5, 0.1761], ["C", 0.6667, 0.8333, 0.1761], ["C", 0.5, 1.0, 0.1761], ["C", 0.6667, 0.3333, 0.1761], ["C", 0.8333, 0.6667, 0.1761], ["C", 0.8333, 0.1667, 0.1761], ["Si", 1.0, 0.5, 0.2168], ["Si", 0.1667, 0.8333, 0.2168], ["Si", 0.0, 0.0, 0.2168], ["Si", 0.1667, 0.3333, 0.2168], ["Si", 0.3333, 0.6667, 0.2168], ["Si", 0.3333, 0.1667, 0.2168], ["Si", 0.5, 0.5, 0.2168], ["Si", 0.6667, 0.8333, 0.2168], ["Si", 0.5, 1.0, 0.2168], ["Si", 0.6667, 0.3333, 0.2168], ["Si", 0.8333, 0.6667, 0.2168], ["Si", 0.8333, 0.1667, 0.2168], ["C", 0.1667, 0.6667, 0.2304], ["C", 0.3333, 0.0, 0.2304], ["C", 0.1667, 0.1667, 0.2304], ["C", 0.3333, 0.5, 0.2304], ["C", 0.5, 0.8333, 0.2304], ["C", 0.5, 0.3333, 0.2304], ["C", 0.6667, 0.6667, 0.2304], ["C", 0.8333, 0.0, 0.2304], ["C", 0.6667, 0.1667, 0.2304], ["C", 0.8333, 0.5, 0.2304], ["C", 0.0, 0.8333, 0.2304], ["C", 0.0, 0.3333, 0.2304], ["H", 0.1667, 0.6667, 0.2534], ["H", 0.3333, 0.0, 0.2534], ["H", 0.1667, 0.1667, 0.2534], ["H", 0.3333, 0.5, 0.2534], ["H", 0.5, 0.8333, 0.2534], ["H", 0.5, 0.3333, 0.2534], ["H", 0.6667, 0.6667, 0.2534], ["H", 0.8333, 0.0, 0.2534], ["H", 0.6667, 0.1667, 0.2534], ["H", 0.8333, 0.5, 0.2534], ["H", 0.0, 0.8333, 0.2534], ["H", 0.0, 0.3333, 0.2534], ["Si", 0.6756, 0.5237, 0.645], ["N", 0.724, 0.6277, 0.8899], ["O", 0.4858, 0.4948, 0.9639], ["O", 0.7683, 0.7773, 0.7171], ["Si", 0.8949, 0.9219, 0.7004], ["O", 0.2952, 0.5564, 0.8088], ["O", 0.1488, 0.8227, 0.8834], ["O", 0.828, 0.1671, 0.9639], ["O", 0.6718, 0.0197, 0.9135], ["O", 0.9986, 0.3561, 0.917], ["Si", 0.7461, 0.4788, 0.8901], ["In", 0.0186, 0.713, 0.6628], ["N", 0.0986, 0.3044, 0.8399], ["N", 0.7017, 0.8567, 0.8698], ["In", 0.0131, 0.6609, 0.8512], ["O", 0.4891, 0.6434, 0.9215], ["In", 0.3519, 0.3381, 0.7172], ["O", 0.1533, 0.3432, 0.6242], ["In", 0.351, 0.4761, 0.6536], ["O", 0.5059, 0.9985, 0.9651], ["O", 0.1683, 0.832, 0.6282], ["O", 0.5632, 0.478, 0.7351], ["O", 0.2151, 0.0344, 0.8176], ["In", 0.9066, 0.2114, 0.8182], ["O", 0.5632, 0.3947, 0.6741], ["In", 0.1287, 0.3795, 0.8823], ["O", 0.0104, 0.3279, 0.7277], ["O", 0.8099, 0.9529, 0.6746], ["O", 0.4206, 0.7966, 0.8413], ["O", 0.3325, 0.1675, 0.9665], ["In", 0.1445, 0.526, 0.7061], ["O", 0.3589, 0.5424, 0.7041], ["In", 0.08, 0.9839, 0.8835], ["O", 0.3869, 0.0251, 0.679], ["Si", 0.3303, 0.1799, 0.8336], ["In", 0.5481, 0.7442, 0.7203], ["O", 0.698, 0.66, 0.8292], ["O", 0.8678, 0.207, 0.6261], ["O", 0.1546, 0.5942, 0.8719], ["In", 0.1515, 0.0837, 0.6544], ["O", 0.3798, 0.8336, 0.7882], ["O", 0.9203, 0.6971, 0.7698], ["O", 0.934, 0.1755, 0.7721], ["In", 0.6886, 0.6614, 0.9367], ["O", 0.6114, 0.7574, 0.7662], ["O", 0.3347, 0.6574, 0.6272], ["Si", 0.7639, 0.7413, 0.8603], ["O", 0.3538, 0.4927, 0.8601], ["O", 0.2691, 0.1674, 0.8665], ["O", 0.0575, 0.3876, 0.6707], ["In", 0.368, 0.8375, 0.6538], ["O", 0.1537, 0.6452, 0.926], ["In", 0.3706, 0.9853, 0.7228], ["O", 0.9434, 0.0802, 0.8964], ["O", 0.4515, 0.2024, 0.7417], ["Si", 0.2609, 0.0318, 0.9445], ["O", 0.8328, 0.6618, 0.964], ["Si", 0.2724, 0.419, 0.8296], ["Si", 0.5919, 0.354, 0.7516], ["In", 0.2084, 0.8973, 0.7882], ["O", 0.1661, 0.0766, 0.9224], ["O", 0.808, 0.4748, 0.8561], ["O", 0.0058, 0.4915, 0.6238], ["O", 0.1555, 0.7164, 0.8169], ["Si", 0.3401, 0.4891, 0.9472], ["O", 0.5044, 0.0155, 0.6266], ["In", 0.3975, 0.2748, 0.904], ["O", 0.6226, 0.4173, 0.7848], ["O", 0.9759, 0.4852, 0.9646], ["O", 0.1998, 0.2576, 0.7482], ["O", 0.3893, 0.0642, 0.9215], ["In", 0.5064, 0.8396, 0.94], ["O", 0.961, 0.0551, 0.7228], ["In", 0.6033, 0.9474, 0.7749], ["O", 0.9961, 0.0016, 0.6249], ["Si", 0.3104, 0.7148, 0.8143], ["O", 0.0263, 0.911, 0.6831], ["O", 0.942, 0.8266, 0.854], ["O", 0.6587, 0.3298, 0.9646], ["Si", 0.0106, 0.3538, 0.6383], ["O", 0.6685, 0.8423, 0.625], ["O", 0.5266, 0.9244, 0.7327], ["In", 0.9178, 0.3898, 0.761], ["O", 0.5302, 0.7991, 0.6748], ["In", 0.5097, 0.1994, 0.6522], ["O", 0.1864, 0.8798, 0.9627], ["O", 0.4882, 0.1837, 0.8357], ["In", 0.7346, 0.5559, 0.7044], ["N", 0.516, 0.4999, 0.6266], ["O", 0.6669, 0.822, 0.9638], ["O", 0.8195, 0.5326, 0.6658], ["In", 0.012, 0.1783, 0.943], ["N", 0.1878, 0.3567, 0.9641], ["Si", 0.7732, 0.0222, 0.8868], ["O", 0.0865, 0.594, 0.747], ["N", 0.6813, 0.1104, 0.8055], ["In", 0.6219, 0.1801, 0.9338], ["In", 0.6933, 0.3393, 0.8195], ["O", 0.1987, 0.7127, 0.6824], ["O", 0.2927, 0.3934, 0.9146], ["In", 0.7175, 0.6592, 0.7849], ["Si", 0.0307, 0.1991, 0.7431], ["O", 0.8148, 0.653, 0.6233], ["O", 0.3507, 0.3279, 0.8181], ["N", 0.6074, 0.3188, 0.9], ["N", 0.1762, 0.8872, 0.7449], ["O", 0.3916, 0.8109, 0.8986], ["Si", 0.9982, 0.4984, 0.9309], ["O", 0.8856, 0.5203, 0.9109], ["O", 0.9924, 0.0025, 0.9653], ["O", 0.7663, 0.135, 0.8631], ["O", 0.6787, 0.6673, 0.6663], ["O", 0.6673, 0.3597, 0.6251], ["In", 0.4822, 0.6937, 0.8773], ["Si", 0.2174, 0.7276, 0.896], ["Si", 0.0315, 0.7157, 0.743], ["O", 0.3308, 0.1649, 0.6257], ["O", 0.7416, 0.3765, 0.7379], ["O", 0.3464, 0.6431, 0.9638], ["Si", 0.6746, 0.8155, 0.6585], ["In", 0.5606, 0.0197, 0.8434], ["O", 0.2593, 0.2722, 0.6771], ["O", 0.9008, 0.407, 0.8043], ["O", 0.954, 0.6698, 0.712]]}, "definitions": "The barrier for holes is the channel's valence edge less the insulator's, and that for electrons is the insulator's conduction edge less the channel's. By our own rule, the glass's valence edge passes over one filled level for every 20 anions, which in oxides usually puts it 0.2 to 0.7 eV under the highest, and with nitrogen can put it further. Its conduction edge passes over up to as many empty levels that are spread over fewer than ten atoms.", "notes_on_the_results": {"known_limit": "Against 12 measured cases on GaN and SiC, ten of this method's conduction edges were within about 0.8 eV, as often high as low. MgO's was about 3 eV too low, and that of an oxide of Al and Ti 1.5 eV too high. So a change in the barrier for electrons between insulators was no better than predicting none. "}, "run_times": ["r²SCAN and HSE06 on the channel's crystal (8 atoms): 8 s on 16 vCPUs (Intel Xeon).", "melt, quench and vibrations of the glass with PET-MAD, 6 runs (118 atoms): 2,722 to 3,165 s each on 4 vCPUs (AMD EPYC).", "r²SCAN relaxation of the glass in the DFT code, 6 runs (118 atoms): 154 to 590 s each on 16 vCPUs (AMD EPYC, Intel Xeon).", "levels of the glass in the DFT code, once with HSE06 and twice with dielectric-dependent PBE0, 6 runs (118 atoms): 252 to 727 s each on 16 vCPUs (AMD EPYC).", "melt and quench of the insulator on the channel with PET-MAD, 10 runs (292 atoms): 660 to 3,371 s each on 16 vCPUs (AMD EPYC, Intel Xeon).", "r²SCAN relaxation of the stack in the DFT code, 10 runs (388 atoms): 188 to 518 s each on 16 vCPUs (AMD EPYC, Intel Xeon)."]}